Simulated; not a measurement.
{"formula": "HgBeS2", "space_group": "I-42d", "property": "point defect", "of": {"defect": "interstitial H"}, "method": {"name": "DD-RSH-CAM supercell at one k-point, with the atoms held where r²SCAN left them after a search in PBEsol, and corrected for its size", "program": "VASP 6.6.1, with our DFT code for the band gap and the permittivities, and pydefect 0.10.1 for the correction"}, "notes": ["Charges from +1 to −1 were calculated, in a supercell of 48 atoms whose images lie 10.1 Å apart. There, at one mean-value k-point, away from Γ, VASP relaxed nine defect structures with PBEsol, and then, with r²SCAN, the best at each charge that the defect held. A relaxation stops, often at its first step in the second functional, once it is predicted to gain under 4 meV more in the first or 8 meV in the second, and that gain is counted. One that runs out of steps may have up to 50 meV left. The size correction (after Kumagai and Oba) uses a static permittivity of 12.8 to 19.1 by axis.", "VASP then ran DD-RSH-CAM on four of the defect's structures and on the perfect cell, with the atoms held. Those are the states that were stable in r²SCAN or might become so, and the hybrid hasn't tested any other charge. The valence-band top is the perfect cell's highest level, moved by r²SCAN's step from its k-point to the true top, and the gap of 2.8 eV is DD-RSH-CAM's by our DFT code. These values leave out spin–orbit coupling, which hardly changes the ground state's gap. DD-RSH-CAM's share of exact exchange falls from 100% at short range to 15% at long range, which is the inverse of the crystal's electronic permittivity, and is half way between at 0.4 Å.", "Only its likeliest places were calculated, so a lower one may have been missed. Only the nearest neighbours are listed, so longer bonds may be left out.", "The remaining notes are on the crystal's structure and ground state.", "The gap in r²SCAN is typically 20 to 30% too narrow, by our tests."], "caution": "Some of these results are doubtful; see the notes after them.", "structure": {"cell": {"a": 5.481, "c": 10.228}, "sites": [["Hg", "4a", 0, 0, 0], ["Be", "4b", 0, 0, 0.5], ["S", "8d", 0.3182, 0.25, 0.125]], "relaxed_in": "r²SCAN", "starting_structure": "a calculated one from the Alexandria database"}, "values": {"host_band_gap_eV": 2.85, "stable_charges": [1, -1], "further_charges_may_be_stable": true, "transition_levels": [{"charges": "+1/-1", "above_valence_band_eV": 2.61, "below_conduction_band_eV": 0.24}]}, "ground_state": {"method": "r²SCAN", "program": "our DFT code", "energy_above_hull_meV_per_atom": 45, "magnetic_order": "none"}, "notes_on_the_results": {"notes": ["As the Fermi level rises through the gap, the defect's charge goes from +1 to −1. (+1/−1) lies 2.61 eV above the valence-band top and 0.24 eV below the conduction-band bottom. It takes more than one electron at once (negative U), and there the charge 0 lies 0.23 eV higher by a hydrogen-like estimate.", "Counting from the valence-band top, the study from r²SCAN's energies, in HSE06's gap of 2.5 eV, has (+1/0) at 2.20 eV; (0/−1) at 2.24 eV. That puts (+1/0) 0.29 eV and (0/−1) 0.25 eV below HSE06's conduction-band bottom. That study's energy at a charge of 0 isn't plain r²SCAN's, whose self-interaction tends to spread a carrier. The trapped electron's energy is taken from its orbital, as calculated in the same structure without that carrier. Not all of that study's levels are settled.", "At a charge of +1, it has 1 S at 1.37 Å, and one Hg atom has moved 0.7 Å away from it. At a charge of −1, it has 1 Hg at 1.63 Å.", "A charge of 0 came out stable in r²SCAN, and here its energy is only an estimate, so the level that skips it may be false."], "on_the_method": {"known_error": "This sort of defect wasn't checked systematically, but donors' levels deeper than 0.1 eV were 0.4 eV from measured ones on average, and anion vacancies' 0.2 eV."}}, "run_times": {"this_property": ["Our DFT code, r²SCAN DFPT permittivity and Born charges with their ground state (8 atoms, 5×5×5 k-mesh, further k-points of its own for the field's response): 12 s on 16 vCPUs (AMD EPYC).", "Our DFT code, RPA@r²SCAN dielectric matrix at one q-point with its ground state (8 atoms, 4 k-points, 641 empty bands, 150 eV screening cutoff): 10 s on 16 vCPUs (AMD EPYC).", "Our DFT code, DD-RSH-CAM single point (8 atoms, 75 k-points): 21 s on 16 vCPUs (AMD EPYC).", "Our DFT code, DD-RSH-CAM's screened stand-in single point with band energies (8 atoms, 75 k-points, bands at 1 k-point): 25 s on 16 vCPUs (Intel Xeon).", "Our DFT code, r²SCAN single point (8 atoms, 75 k-points): 5 s on 4 vCPUs (Intel Xeon).", "Our DFT code, HSE06 single point with band energies (8 atoms, 75 k-points, bands at 1 k-point): 31 s on 16 vCPUs (Intel Xeon).", "Our DFT code, r²SCAN single point with band energies (8 atoms, 147 k-points, bands at 4 k-points): 4 s on 4 vCPUs (AMD EPYC 9R45).", "Our DFT code, r²SCAN DFPT Γ-point phonons, permittivity and Born charges with their ground state (8 atoms, 5×5×5 k-mesh, further k-points of its own for the field's response): 23 s on 16 vCPUs (AMD EPYC).", "Our DFT code, r²SCAN DFPT Γ-point phonons with their ground state (8 atoms, 432 k-points): 28 s on 16 vCPUs (AMD EPYC).", "pydefect, finite-size charge corrections, 15 runs: 1 to 4 s each on 4 vCPUs, summing to 28 s.", "Its runs, timed or not, include those on the perfect crystal, and the semilocal search for the defect's structures."]}}